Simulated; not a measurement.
{"formula": "CsCaCl3", "space_group": "Pm-3m", "property": "relaxed structure and ground state", "method": {"name": "r²SCAN0", "program": "dft", "in_general": "The crystal is relaxed with density functional theory in a plane-wave PAW code, using r²SCAN0, a hybrid of r²SCAN with a quarter of exact exchange, with spin. DFT starts from a learned potential's guess (PET-MAD or PET-OMat) where that lies near the starting structure, and from the starting structure too where the guess goes far. A few collinear magnetic orders are tried wherever a moment survives, and the relaxation keeps the starting symmetry unless such an order lowers it. All this is at 0 K, for perfectly ordered crystals, without zero-point energy, spin–orbit coupling, a Hubbard U or long-range dispersion forces. Here r²SCAN relaxes each crystal first and searches its magnetic orders. r²SCAN0 then relaxes it again on a coarser k-mesh, and its energy is corrected to the usual mesh by the change that r²SCAN shows between the two. In HSE06, where we tested it, that leaves an error of about 2 meV per atom in an insulator, and up to 20 in a metal. Where both functionals give a crystal no moments and a gap of over 0.15 eV, and r²SCAN shows that the coarser mesh displaces its structure, that is corrected in the same way."}, "structure": {"cell": {"a": 5.407}, "sites": [["Cs", "1a", 0, 0, 0], ["Ca", "1b", 0.5, 0.5, 0.5], ["Cl", "3c", 0, 0.5, 0.5]], "relaxed_in": "r²SCAN0", "starting_structure": "the ideal cubic perovskite, at the Materials Project's calculated volume", "before_relaxation": {"space_group": "Pm-3m", "cell": {"a": 5.418}, "sites": [["Cs", "1a", 0, 0, 0], ["Ca", "1b", 0.5, 0.5, 0.5], ["Cl", "3c", 0, 0.5, 0.5]]}}, "values": {"volume_Å3_per_atom": 31.62, "density_g_per_cm3": 2.93, "formation_energy_eV_per_atom": -2.659, "band_gap_eV": 7.89, "least_direct_gap_eV": 8.11, "magnetic_order": "none"}, "notes_on_the_results": {"notes": ["Relaxed CsCaCl₃: space group Pm-3m, 5 atoms in the primitive cell, 31.62 Å³ per atom, 2.93 g/cm³", "Neighbours: Cs has 12 Cl at 3.82 Å [CsCl₁₂ cuboctahedron]. Ca has 6 Cl at 2.70 Å [CaCl₆ octahedron]. Cl has 2 Ca at 2.70 Å (180° apart) and 4 Cs at 3.82 Å.", "Formation energy: −2.659 eV per atom, from bcc Cs (space group Im-3m), fcc Ca (space group Fm-3m) and Cl₂ molecules.", "Magnetism: no moments.", "r²SCAN had relaxed the crystal to 31.62 Å³ per atom.", "Band gap (r²SCAN0): 7.89 eV, indirect, from R to Γ. The least direct gap is 8.11 eV, at Γ. On this structure r²SCAN's gap is 6.14 eV, and its least direct gap is 6.36 eV."]}, "run_times": {"this_calculation": ["The learned potential PET-MAD, first guess at the structure, which DFT may not use (5 atoms): 10 s on 4 vCPUs (AMD EPYC).", "r²SCAN single point, 3 runs (5 atoms): from 5 s (54 k-points, spin-polarised) to 9 s (256 k-points) on 4 vCPUs, summing to 19 s.", "r²SCAN relaxation (5 atoms, 54 k-points, 3 steps): 9 s on 4 vCPUs (AMD EPYC).", "r²SCAN0 relaxation (5 atoms, 3×3×3 k-mesh, 2 steps): 11 s on 16 vCPUs (Intel Xeon).", "r²SCAN single point with band energies, 2 runs (5 atoms, 54 k-points): 4 s (bands at 10 k-points) and 9 s (bands at 36 k-points) on 4 vCPUs.", "r²SCAN0 single point (5 atoms, 32 k-points): 4 s on 16 vCPUs (AMD EPYC).", "Together these used 7.4 vCPU-minutes."]}}